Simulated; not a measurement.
{"formula": "KCeMo2O8", "space_group": "P-3m1", "property": "refractive index and optical absorption", "method": {"name": "r²SCAN+U by independent particles, moved to HSE06's gap, without excitons, local fields, phonons or spin–orbit coupling", "program": "dft", "known_error": "We have no test on magnets, and in our tests on 54 other crystals with direct gaps over 1.2 eV, it missed the refractive index measured below the gap by 3% on average."}, "notes": ["Spin–orbit coupling, which is left out, splits a partly filled f shell, and may change the gap and this spectrum markedly.", "The onsets share the error of HSE06's gap. We have no test on such magnets, and in our tests on 44 magnetic insulators of 3d metals HSE06 missed the measured gap by 0.7 eV on average.", "The remaining notes are on the crystal's structure and ground state.", "In our tests on UO₂, CeO₂ and CeF₃, the gap in r²SCAN+U was about 1 to 3 eV too narrow (against the measured gaps in Chen and Kaltsoyannis, J. Phys. Chem. C 126, 11426, 2022; Lukens et al., Chemical Science, 2023; and Itoh et al., Journal of Luminescence, 2009).", "r²SCAN+U can choose the wrong magnetic order, or give one to a crystal that really has none."], "caution": "Some of these results are doubtful; see the notes after them.", "structure": {"cell": {"a": 6.05, "c": 7.525}, "sites": [["K", "1a", 0, 0, 0], ["Ce", "1b", 0, 0, 0.5], ["Mo", "2d", "1/3", "2/3", 0.2179], ["O", "2d", "1/3", "2/3", -0.0106], ["O", "6i", 0.1725, 0.8275, 0.296]], "relaxed_in": "r²SCAN+U (U = 1 eV on Ce and 2.7 eV on Mo)", "starting_structure": "a calculated one from the Alexandria database"}, "values": {"refractive_index_at_long_wavelengths": 1.76, "electronic_permittivity": 3.1, "refractive_index_at_589_nm": 1.79, "refractive_index_at_589_nm_by_polarisation": {"across c": 1.78, "along c": 1.83}, "birefringence_at_long_wavelengths": 0.05, "birefringence_at_589_nm": 0.052, "abbe_number": 34, "onset_of_direct_absorption_at_1_per_μm_eV": 6.23, "onset_above_band_gap_eV": 3.21, "onset_of_direct_absorption_at_10_per_μm_eV": 6.34, "direct_absorption_at_589_nm_per_μm": 0, "efficiency_of_an_ideal_solar_cell_0.5_μm_thick_by_direct_absorption_percent": 0.6}, "ground_state": {"method": "r²SCAN+U", "program": "dft", "energy_above_hull_meV_per_atom": 50, "magnetic_order": "ferromagnetic", "kind_of_order_is_decided_in_this_method": false}, "notes_on_the_results": {"notes": ["Every transition is moved up by 1.57 eV, which makes the least direct gap 3.03 eV, as in HSE06. That is also its band gap, to within 0.02 eV.", "The transition across r²SCAN+U's least direct gap, at Γ, is forbidden or nearly so: its Kane energy 2|p|²/m is under 0.01 eV. No transition at that point up to 3.0 eV higher has a mean Kane energy of 1 eV.", "Direct absorption that is under 1 per μm, but can still matter in a thick piece, begins at the least direct gap of 3.03 eV.", "Some polarisation reaches 1 per μm at 3.23 eV, but from 4.48 to 6.23 eV none does, and only at 6.23 eV do they all. By axis, it is first reached at 6.23 eV across c and 3.23 eV along c. In between, the strongest absorption falls back to 0.00 per μm, at 3.75 eV.", "Up to 10 eV, the mean ε₂, smoothed by 0.1 eV, has peaks of 6.5 at 6.7 eV and 5.2 at 9.3 eV.", "Sunlight (AM1.5G) offers 1.7 mA/cm² above the band gap of 3.02 eV, of which a film 500 nm thick on a mirror, with no reflection at its front, absorbs 0.3. With only the radiative loss of a perfect absorber with that gap, a film's efficiency would be 0.6%. That is as uncertain as the absorption near the edge.", "The shift exceeds the gap that it corrects, so the strength of the absorption near the edge is uncertain. Where that absorption is strong, the index is uncertain too, even at long wavelengths. In a magnet one shift for all transitions is crude, and those within an ion's own shell, which colour many such crystals, are missing. r²SCAN+U misplaces the f levels of Ce, so the transitions from or to them are unreliable.", "A weaker band lies below the main absorption, and the onset at 1 per μm may be either's.", "The remaining notes are on the crystal's structure and ground state.", "The crystal lies 50 meV per atom above another structure of this formula, one from the Materials Project in space group I-4.", "The magnetic order is undecided, since the lowest states are too close to rank with confidence."]}, "run_times": {"this_property": ["HSE06 single point with band energies (12 atoms, 36 k-points, bands at 3 k-points, spin-polarised): 1.7 min on 16 vCPUs (Intel Xeon).", "r²SCAN+U single point with independent-particle optics, 2 runs (12 atoms, 144 k-points, spin-polarised): 89 s (1 k-point for the optics, 40 empty bands) and 20 min (69 empty bands, k·p interpolation between the k-points) on 4 vCPUs (Intel Xeon).", "Together these used 1.9 vCPU-hours."]}}